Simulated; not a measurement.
{"formula": "Ra3Rh2H12", "space_group": "P-3m1", "property": "band gap", "method": {"name": "HSE06, without phonons or spin–orbit coupling, but for the values that name the coupling", "program": "dft", "known_error": "In our tests on 13 compounds of Ru, Rh or Os without moments, to which it gave under 2.3 eV, HSE06's gap was always wider than the measured one, by 0.35 eV on average."}, "notes": ["If this gap lies between the filled and the empty d levels of Rh, excitations within that shell can absorb light far below it.", "The change that spin–orbit coupling makes to the gap is from HSE06 made self-consistent with it.", "The remaining notes are on the crystal's structure and ground state.", "Nearly all the compounds of Ra from which the hull is built are copies of like elements' compounds, so a missing competing phase is likelier than usual."], "structure": {"cell": {"a": 5.624, "c": 9.066}, "sites": [["Ra", "1a", 0, 0, 0], ["Ra", "2d", "1/3", "2/3", 0.3591], ["Rh", "2d", "1/3", "2/3", 0.7616], ["H", "6i", 0.1907, 0.8093, 0.6574], ["H", "6i", 0.4681, 0.5319, 0.8706]], "relaxed_in": "r²SCAN", "starting_structure": "a guess, made by putting other elements into another crystal's structure, with its cell estimated from like compounds, by learned potentials and a fit to DFT's volumes"}, "values": {"band_gap_eV": 4.04, "gap_type": "indirect", "valence_top_at": "L", "conduction_bottom_at": "K", "least_direct_gap_eV": 4.26, "least_direct_gap_at": "K", "band_gap_with_spin_orbit_eV": 3.98, "least_direct_gap_with_spin_orbit_eV": 4.13}, "ground_state": {"method": "r²SCAN", "program": "dft", "energy_above_hull_meV_per_atom": 0, "band_gap_eV": 3.25, "band_gap_with_spin_orbit_eV": 3.2, "magnetic_order": "none"}, "run_times": {"this_property": ["HSE06 single point with band energies, 2 runs (17 atoms): 9 s (18 k-points, bands at 1 k-point) and 31 s (36 k-points, bands at 4 k-points) on 16 vCPUs (Intel Xeon).", "HSE06+SOC single point with band energies (17 atoms, 18 k-points, bands at 1 k-point): 5.2 min on 32 vCPUs (Intel Xeon).", "Together these used 3.0 vCPU-hours."]}}